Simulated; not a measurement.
{"material": "Fddd TiGe₂(010) on Fm-3m Co(111)", "family": "joints between two conductors", "design": {"substrate": "Co Fm-3m", "film": "TiGe2", "fit": 1}, "method": "One abrupt interface between two stoichiometric slabs in vacuum, at 0 K, with the film strained to the substrate. Indices are on the axes of each space group's standard setting. Each crystal was relaxed beforehand in r²SCAN+rVV10 in VASP. The learned potential PET-MAD ranked its faces and endings, and with D3 chose the arrangement, and but for magnetic metals and some other magnets set the film's thinning and inner displacements and each slab's far face, which DFT holds as they are. r²SCAN+rVV10 in our DFT code (PAW, 480 eV, dipole correction) relaxed up to 6 Å on each side of the interface, and the same atoms of each slab alone, for up to three pairs of endings. The values are those of the pair with the highest work of separation less the cost of its two cuts, which is the potential's less what the bare slabs gain in DFT.", "check_against_measurements": {"summary": "The works were compared with published values for 30 pairs. The 6 pairs of solid elements, whose values rest on estimated surface energies, were 0.27 J/m² off (root mean square), but the 24 of a metal on a carbide, nitride or boride, mostly measured as liquid drops and then raised by 28% (the median by which the solid metals' calculated surface energies exceed their liquids' measured surface tensions), were 1.3 J/m² too high on average, and their differences hardly beat predicting none (1.15 against 1.26 J/m²). The work functions of 41 faces, nearly all of elements, were 0.31 eV off, and 0.11 eV too low on average. Works between other compounds, and the distance, are unchecked. About a fifth of the library was added after this comparison: most of its magnets, ordered alloys and semimetals, every crystal of over 24 atoms, and those with Pr, Nd or a noble gas.", "properties": {"work of separation": {"bar": "missed, with an error in a change of 1.18 J/m², against a bar of 0.45 and 1.44 for predicting no change", "least_change_taken_as_resolved": "1.45 J/m²"}, "contact potential": {"bar": "missed, with an error in a change of 0.41 eV, against a bar of 0.30 and 0.82 for predicting no change", "least_change_taken_as_resolved": "0.45 eV"}}}, "warnings": ["Nothing tests how far the two crystals would react in time, or whether this interface could be grown. Other faces, endings or oxygen contents can give very different values."], "caution": "Some of these results are doubtful; see the notes after them.", "substrate": {"formula": "Co", "space_group": "Fm-3m", "lattice_lengths_A": [3.502, 3.502, 3.502], "face": "(111)", "cells_in_the_ending": 1, "outer_planes_before_relaxing": "Co, Co at 2.0 Å", "bare_work_function_eV": 5.19}, "film": {"formula": "TiGe2", "space_group": "Fddd", "lattice_lengths_A": [5.016, 8.589, 8.74], "face": "(010)", "cells_in_the_ending": 1, "outer_planes_before_relaxing": "Ge, Ti at 0.7 Å, Ge at 1.4 Å, Ge at 2.1 Å", "on_the_relaxed_bare_face": "each element's outermost atom lies at a depth of 0.0 Å for Ge and 0.8 Å for Ti", "note": "The lattice lengths are the unstrained crystal's, and the bare levels the strained film's.", "bare_work_function_eV": 4.68}, "fit": "1 cell of TiGe₂(010) on 4 of Co(111), with [10-1] along [10-1], in 21.2 Å² and 42 atoms; the film is strained by −1.2% and −1.8% in the plane and +1.0% along its normal", "values": {"work_of_separation_J_per_m2": 3.05, "shortest_distance_across_A": 2.37, "contact_potential_eV": -0.51}, "standard_errors": {}, "definitions": {"work_of_separation_J_per_m2": "The energy to part the interface into two relaxed slabs, with the film still strained.", "shortest_distance_across_A": "The shortest distance between an atom of the substrate and one of the film.", "contact_potential_eV": "The film's work function less the substrate's, on the bare faces that join."}, "search": ["the learned potential PET-MAD, with D3's dispersion, relaxed 32 placings, and has a work of separation of 3.97 J/m² for this one", "TiGe₂ ends, before relaxing and in one cell of its face, in Ge, Ti at 0.7 Å, Ge at 1.4 Å, Ge at 2.1 Å", "the potential has no spin, and was given Ni in place of Co", "in the search, ferromagnetic Co kept its bulk's structure throughout"], "other_endings": [], "bonding": "shortest distance across 2.37 Å (Ge–Co, the film's atom first); contacts within 1.17 times their covalent radii and 0.7 Å of both atoms' shortest: Ge–Co 28.2 per nm² at 2.37–2.78 Å, Ti–Co 14.1 per nm² at 2.46–3.09 Å", "structure": {"cell_A": [[4.953, 0.0, 0.0], [-2.476, 4.289, 0.0], [0.0, 0.0, 38.4]], "symbols": "Co Co Co Co Co Co Co Co Co Co Co Co Co Co Co Co Co Co Co Co Co Co Co Co Ge Ti Ge Ge Ti Ge Ge Ti Ge Ge Ti Ge Ge Ti Ge Ge Ti Ge", "substrate_atoms": 24, "positions_from_the_learned_potential_A": [[1.24, 0.71, 7.41], [0.0, 1.43, 9.43], [0.0, 0.0, 11.45], [1.24, 0.71, 13.48], [-0.0, 1.43, 15.5], [0.0, 0.0, 17.52], [-0.0, 2.86, 7.41], [-1.24, 3.57, 9.43], [-1.24, 2.14, 11.45], [-0.0, 2.86, 13.48], [-1.24, 3.57, 15.5], [-1.24, 2.14, 17.52], [3.71, 0.71, 7.41], [2.48, 1.43, 9.43], [2.48, -0.0, 11.45], [3.71, 0.71, 13.48], [2.48, 1.43, 15.5], [2.48, -0.0, 17.52], [2.48, 2.86, 7.41], [1.24, 3.57, 9.43], [1.24, 2.14, 11.45], [2.48, 2.86, 13.48], [1.24, 3.57, 15.5], [1.24, 2.14, 17.52], [2.04, 3.62, 30.99], [0.8, 1.48, 30.24], [3.27, 1.48, 29.73], [-0.44, 3.62, 29.09], [2.03, 3.63, 28.17], [0.79, 1.48, 27.49], [3.27, 1.48, 26.82], [-0.44, 3.63, 26.09], [2.03, 3.63, 25.37], [0.8, 1.48, 24.63], [3.27, 1.5, 23.94], [-0.4, 3.63, 23.2], [2.1, 3.59, 22.45], [0.76, 1.5, 21.84], [3.24, 1.32, 21.23], [-0.4, 2.65, 19.56], [1.97, 3.59, 19.68], [1.57, 0.85, 19.42]], "relaxed_positions_A": [[1.24, 0.71, 7.41], [0.0, 1.43, 9.43], [0.0, 0.0, 11.45], [1.22, 0.71, 13.47], [-0.04, 1.45, 15.47], [-0.01, 0.03, 17.42], [0.0, 2.86, 7.41], [-1.24, 3.57, 9.43], [-1.24, 2.14, 11.45], [-0.01, 2.86, 13.46], [-1.26, 3.55, 15.49], [-1.34, 2.11, 17.52], [3.71, 0.71, 7.41], [2.48, 1.43, 9.43], [2.48, 0.0, 11.45], [3.7, 0.71, 13.47], [2.44, 1.4, 15.5], [2.47, -0.06, 17.48], [2.48, 2.86, 7.41], [1.24, 3.57, 9.43], [1.24, 2.14, 11.45], [2.46, 2.85, 13.47], [1.22, 3.57, 15.49], [1.18, 2.16, 17.48], [2.09, 3.63, 31.07], [0.84, 1.49, 30.32], [3.32, 1.49, 29.81], [-0.39, 3.64, 29.17], [2.08, 3.64, 28.25], [0.84, 1.49, 27.57], [3.32, 1.5, 26.9], [-0.39, 3.64, 26.17], [2.08, 3.64, 25.45], [0.84, 1.5, 24.71], [3.32, 1.51, 23.97], [-0.36, 3.65, 23.26], [2.15, 3.6, 22.52], [0.8, 1.53, 21.88], [3.29, 1.31, 21.28], [-0.35, 2.69, 19.62], [2.04, 3.6, 19.73], [1.64, 0.9, 19.47]], "largest_force_eV_per_A": 0.036}, "notes_on_the_results": {"warnings": ["The joined cell has rearranged, moving an atom of Ge in TiGe₂ by 1.2 Å, and another search could end elsewhere."]}, "run_times": ["structure search with the learned potential PET-MAD and D3 (42 atoms): 108 s on 16 vCPUs (AMD EPYC).", "r²SCAN+rVV10 relaxation of a slab in our DFT code, 3 runs (18 to 42 atoms): 26 to 195 s each on 16 vCPUs (AMD EPYC, Intel Xeon).", "r²SCAN+rVV10 single point of a slab in our DFT code, 3 runs (18 to 42 atoms): 17 to 384 s each on 16 vCPUs (AMD EPYC, Intel Xeon)."]}